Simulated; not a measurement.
{"formula": "Cu2HgSiTe3Se", "space_group": "Cm", "property": "point defect", "of": {"defect": "Si vacancy"}, "method": {"name": "HSE06 supercell at one k-point, with the atoms held where r²SCAN+rVV10 left them after a search in PBEsol, and corrected for its size", "program": "VASP 6.6.1, with our DFT code for the band gap and the permittivities, and pydefect 0.10.1 for the correction", "known_error": "This sort of defect wasn't checked systematically, but donors' levels deeper than 0.1 eV were 0.3 eV from measured ones on average, and anion vacancies' 0.5 eV."}, "notes": ["The remaining notes are on the crystal's structure and ground state.", "r²SCAN+rVV10 puts Cu's and Ag's filled d levels too high, so such a compound's gap is typically 0.6 to 1.1 eV too narrow, and can close.", "With spin–orbit coupling a gap in r²SCAN+rVV10 is usually too narrow, so it needn't be nearer the real one than the gap without."], "caution": "Some of these results are doubtful; see the notes after them.", "values": {"host_band_gap_eV": 0.7, "stable_charges": null, "transition_levels": [{"charges": "+2/0", "above_valence_band_eV": null, "below_conduction_band_eV": null}, {"charges": "0/-2", "above_valence_band_eV": null, "below_conduction_band_eV": null}]}, "structure": {"cell": {"a": 8.51, "b": 8.543, "c": 7.121, "beta": 126.05}, "sites": [["Cu", "4b", 0, 0.2365, 0], ["Hg", "2a", 0.5011, 0, 0.4891], ["Si", "2a", 0.0069, 0, 0.4757], ["Te", "2a", 0.6368, 0, 0.2091], ["Te", "4b", 0.1328, 0.2275, 0.7585], ["Se", "2a", 0.0989, 0, 0.2275]], "relaxed_in": "r²SCAN+rVV10", "starting_structure": "a calculated one from the Open Quantum Materials Database"}, "ground_state": {"method": "r²SCAN+rVV10", "program": "our DFT code", "energy_above_hull_meV_per_atom": 23, "magnetic_order": "none"}, "notes_on_the_results": {"notes": ["Charges from +2 to −4 were calculated, in a supercell of 48 atoms whose images lie 11.1 Å apart. There, at one mean-value k-point, away from Γ, VASP relaxed 40 defect structures with PBEsol, and then, with r²SCAN+rVV10, the best at each charge that the defect held. A relaxation stops, often at its first step in the second functional, once it is predicted to gain under 4 meV more in the first or 8 meV in the second, and that gain is counted. One that runs out of steps may have up to 50 meV left. The size correction (after Kumagai and Oba) uses a static permittivity of 12.6 to 16.6 by axis, from our DFT code's perturbation theory with r²SCAN. That functional gives this crystal a direct gap of only 0.27 eV, so the permittivity is a rough one, from a coarse k-mesh that avoids the points of high symmetry.", "VASP then ran HSE06 on seven of the defect's structures and on the perfect cell, with the atoms held. Those are the states that were stable in r²SCAN or might become so, and the hybrid hasn't tested any other charge. The valence-band top is the perfect cell's highest level, moved by r²SCAN's step from its k-point to the true top, and the gap of 0.7 eV is HSE06's by our DFT code. Spin–orbit coupling is left out, and may narrow that gap by up to a few tenths of an eV.", "As the Fermi level rises through the gap, the defect's charge seems to go from +2 to 0, then −2. (+2/0) isn't settled, and came out 0.22 eV above the valence-band top and 0.48 eV below the conduction-band bottom. It takes more than one electron at once (negative U), and there the charge +1 lies 0.34 eV higher. (0/−2) isn't settled: at a charge of −1, a further hole may well be held like the one before it, but this method can't show by how much. Whatever that state's energy, the charges 0 and −2 cross 0.39 eV above the valence-band top and 0.32 eV below the conduction-band bottom. The charge of 0 may not be stable at all, since the state at a charge of −1 may lie lower.", "Counting from the valence-band top, the study from r²SCAN+rVV10's energies, in the same gap, has (+2/0) at 0.06 eV; (0/−3) at 0.65 eV.", "At a charge of −2, with two unpaired electrons and 45% of the atoms' spin on three Te, its nearest Se (at first 2.32 Å away) moves about 0.2 Å inwards, and its 3 nearest Te (at first 2.54 Å away) move about 0.2 Å inwards. At a charge of 0, one Te atom nearby moves 2.4 Å, into the empty site, and then has 1 Se at 2.67 Å and 2 Te at 2.85 to 2.90 Å. At a charge of +2, one Te atom nearby moves 2.3 Å, into the empty site, and then has 1 Se at 2.61 Å and 2 Te at 2.84 Å.", "At a charge of −2 a carrier has a wide orbital, which in so small a cell gains up to 0.10 eV too much by exchange with itself, so it may be bound that much less.", "At a charge of −2 or above, the vacancy's holes can bond the anions around it in many ways. So further starting structures brought those anions together, or moved one towards the empty site. The most promising new structures, if any, were also relaxed in r²SCAN+rVV10, and count where it finds them clearly lower. A still lower one isn't ruled out. That near the valence-band top, and at so high a charge, (+2/0) may not lie in the gap at all, given the error of the correction for the cell's size.", "These further numbers aren't settled. By HSE06's own states, at +2, +1, 0, −1, −2, −3 and −4, (−1/−2) lies 0.02 eV inside the valence band. The energy of so spread a hole depends on the cell. At its one k-point, the perfect crystal's highest filled level lies 0.21 eV below the valence-band top, and the hole gains up to 0.10 eV by exchange with itself.", "Each charge's spin was chosen at a k-point that splits degenerate levels, and in PBEsol unless another came close there, so a higher one may be the true one. At a charge of 0 and +2 it has in effect become Te on Si's site beside a vacancy of Te. No barrier to that change was calculated, so a plain vacancy may persist, with other levels. Only the nearest neighbours are listed, so longer bonds may be left out.", "The closed shell at a charge of −4 didn't come out stable, but may be, since in r²SCAN the size correction and the valence-band top's move to HSE06's come to over two thirds of its level's height."]}, "run_times": {"this_property": ["Our DFT code, r²SCAN single point, 2 runs (8 atoms): 12 s (48 k-points) and 28 s (200 k-points) on 4 vCPUs (AMD EPYC).", "Our DFT code, r²SCAN single point with band energies (8 atoms, 5×5×5 k-mesh, bands at 172 k-points): 15 s on 16 vCPUs (AMD EPYC).", "Our DFT code, r²SCAN single point with band energies, 3 runs (8 atoms): from 11 s (100 k-points, bands at 4 k-points) to 20 s (5×5×5 k-mesh, bands at 5 k-points) on 4 vCPUs, summing to 51 s.", "Our DFT code, HSE06 single point with band energies, 2 runs (8 atoms, 75 k-points): 2.1 min (bands at 2 k-points) and 2.1 min (bands at 5 k-points) on 16 vCPUs (AMD EPYC).", "Our DFT code, HSE06 single point (8 atoms, 75 k-points): 81 s on 16 vCPUs (AMD EPYC).", "Our DFT code, r²SCAN DFPT permittivity and Born charges with their ground state (8 atoms, 45 k-points): 13 min on 4 vCPUs (Intel Xeon 6975P-C).", "Our DFT code, r²SCAN DFPT Γ-point phonons with their ground state (8 atoms, 45 k-points): 39 min on 4 vCPUs (AMD EPYC 9R45).", "pydefect, finite-size charge corrections, 41 runs: 2 to 3 s each on 4 vCPUs, summing to 1.8 min.", "Its runs, timed or not, include those on the perfect crystal, and the semilocal search for the defect's structures."]}}